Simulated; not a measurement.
{"formula": "RbCaLaBr6", "space_group": "P-31c", "property": "vacancy", "of": {"defect": "Rb vacancy", "charge": 0}, "method": {"name": "r²SCAN+rVV10 supercell, relaxed in a fixed cell", "program": "dft", "known_error": "In 25 pure metals the vacancy's energy was 0.3 eV from the measured one on average and up to 1.1 eV off, and five vacancies other than O's in compounds with a gap were 0.2 to 1.1 eV too low; no alloy or metallic compound was checked, and of magnetic compounds only two oxides, whose O vacancies were 0.3 and 0.9 eV too high."}, "notes": ["It is in a supercell of 72 atoms that repeats every 14.0 Å.", "In the compound the chemical potential of Rb is at most its element's, and wherever it is lower, the vacancy costs less by as much.", "Only the neutral defect was calculated, though in a crystal with a gap a charged one may cost less.", "The remaining notes are on the crystal's structure and ground state.", "The gap of a halide in r²SCAN+rVV10 is typically 25 to 35% too narrow, by our tests."], "caution": "Some of these results are doubtful; see the notes after them.", "structure": {"cell": {"a": 7.597, "c": 14.003}, "sites": [["Rb", "2b", 0, 0, 0], ["Ca", "2c", "1/3", "2/3", 0.25], ["La", "2d", "2/3", "1/3", 0.25], ["Br", "12i", 0.0058, 0.3776, 0.1308]], "relaxed_in": "r²SCAN+rVV10", "starting_structure": "a calculated one from the Alexandria database"}, "values": {"formation_energy_with_its_atom_put_in_its_element_eV": 5.76, "the_same_with_no_atom_moved_eV": 5.81, "element_as": "bcc Rb (space group Im-3m)", "change_of_net_moment_muB": null}, "ground_state": {"method": "r²SCAN+rVV10", "program": "dft", "energy_above_hull_meV_per_atom": 59, "magnetic_order": "none"}, "notes_on_the_results": {"notes": ["Relaxing moves the nearest atoms: 6 Br by 0.05 Å inwards.", "It has a moment of 0.80 μB. This cell's electrons don't divide between the spins in whole numbers, as a lone defect's would, so its moment is unsure. The crystal's gap in r²SCAN+rVV10 is 4.55 eV, and the vacancy leaves 1.0 holes in the valence band or near it.", "Many real oxides, nitrides and halides trap a hole on one or two anions beside a cation's vacancy, and a functional without exact exchange tends to spread it. So such a vacancy's empty levels may lie much deeper in the gap, and nothing here shows that it is a shallow acceptor.", "A learned potential (PET-OMat) gave DFT its first guess, and found no other low minimum by pushing the atoms around this vacancy."]}, "run_times": {"this_property": ["The learned potential PET-OMat, relaxations of a supercell with a vacancy (71 atoms, 1 defect position): 42 s on 16 vCPUs (AMD EPYC).", "r²SCAN+rVV10 relaxation in a fixed cell, 3 runs (3 k-points): from 21 s (71 atoms, spin-polarised, 2 steps) to 60 s (72 atoms, 6 steps) on 16 vCPUs, summing to 1.9 min.", "r²SCAN+rVV10 single point, 5 runs: from 13 s (72 atoms, 2×2×2 k-mesh) to 69 s (71 atoms, 2×2×2 k-mesh, spin-polarised) on 16 vCPUs, summing to 3.0 min.", "r²SCAN+rVV10 single point, 2 runs (18 atoms): 18 s (12 k-points) and 24 s (32 k-points) on 4 vCPUs (Intel Xeon).", "Together these used 92 vCPU-minutes.", "Its runs, timed or not, include those on the perfect crystal, but not any shared ones behind its element's energy."]}}